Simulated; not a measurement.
{"what": "Modifying a surface, as before an etch: added F, on bare InP(110)", "coverage": "4 F atoms in the cell, which is 2.7 per nm², or 2/3 for each (1×1) cell of the unreconstructed face", "series": "The coverage changes, through 2, 4, 6, 8, 12, 16, 18, 24 and 30 in the cell.", "method": "Plane-wave PAW DFT in our DFT code, with a smooth cutoff centred on 570 eV, a Γ-centred 3×3 mesh, a dipole correction, and Gaussian smearing of 0.02 eV, extrapolated to zero. Slabs and gases were relaxed in r²SCAN+rVV10. RPBE, rev-vdW-DF2 and HSE06 are single points on the r²SCAN+rVV10 structures and lattice, and of those only rev-vdW-DF2 has dispersion. The cell keeps the untreated lattice, so a modified layer can be strained. Energies have no zero-point, thermal or spin–orbit terms, and none is a barrier. Each slab's energy had a search for lower electronic states, spin-polarised ones included (a lighter one in HSE06). Each gas is the lowest of a few shapes, in each functional's own lowest spin, which needn't be the measured ground state.", "starting_surface": "In₃₀P₃₀, over 147.0 Å². The slab was cut from the bulk crystal, with 5 atomic layers and a bare, relaxed back. The lowest 2 are held.", "search": "Basin hopping with short anneals, on the learned potentials PET-MAD-XS and PET-MAD-S (1.6), which have no spin, tried 4,569 structures, with the added atoms on the surface, in its bonds and beneath it. From the lowest, 400 more were tried on another learned potential. The lowest structures on like materials and with other added elements were also tried here, first on a learned potential. The structure shown was missed by this coverage's own search, and made from the lowest with another element in the added one's place. The surface's own atoms could move, but none was added or lost. A structure didn't count if a molecule had come off, if two like added atoms had bonded, if one lay among the held atoms, or if it stood over 6 Å above the starting top. DFT calculated 21 of them and relaxed 13, with PET-MAD-S choosing the optimiser's steps. The lowest in this cell needn't be the real surface's form, nor one that it can reach.", "known_errors": "This kind's check against measurements passed for structures, and missed for energies and levels. In r²SCAN+rVV10, 25 bond lengths of adatoms on metals, Si and Ge were off by a mean 1.3% (0.03 Å), and the commonest site was right in all 30 layers, though for I on Ni(100) the lowest structure was a rebuilt one, and not the measured overlayer. It overbound H, O, Cl and I on metals by a mean 12% of the bond to the free atom (0.41 eV in 14 cases, against a mark of 8%), and by 28% in the four with a halogen. On those 14, rev-vdW-DF2 erred by 12% and RPBE by 5%. They take the lowest calculated coverage, which can be below the measured one. In r²SCAN+rVV10, eight changes of a work function, ionisation energy or electron affinity were off by a mean 38% (0.51 eV, against a mark of 25%), and 11 of 12 measured signs were right. The largest error was 87% (2.6 eV), for O on diamond, where the search found a rebuilt layer that the real surface needn't have. No binding energy was checked on a semiconductor. Against nine measured enthalpies of reactions among main-group gases, the bare electronic energies were off by a mean 2% (0.16 eV) in r²SCAN+rVV10, 8% in RPBE, 5% in rev-vdW-DF2 and 2% in HSE06. Against four of tungsten's fluorides, which also lack spin–orbit coupling, r²SCAN+rVV10 overbound by a mean 7% (0.9 eV). Removal energies haven't been checked against measurements, and aren't etch rates. They can jump by several eV between coverages, with how well the hole heals. Of about 1,600 whose remaining atoms another calculation also reached, a fifth were over 10% lower with the rest in its lowest known form. RPBE's removal energies can be far below the others'. In one test each on Si, TiN and HfO₂, relaxing the slabs in RPBE at its own volume raised them by 1, 5 and 19% (up to 0.65 eV), which closed under a fifth of that difference. A second search, twice as hard and from another seed, ended over 0.05 eV a cell above or below the first in 3 of 78 plain overlayers, and in 33 of 76 rebuilt layers. Those 33 differed by a median 3% of the mean reaction energy (0.04 eV), and four by over 10%. On the same structures and one k-point, VASP differed from our DFT code by a mean 0.7% in both 173 reaction energies (0.01 eV) and 100 removal energies (0.03 eV). Lower structures can still have been missed. A rebuilt layer's shift of levels depends on the structure that its search ended in, which all the methods share. In 76 such layers a second search moved it by a mean 22% (0.24 eV) in r²SCAN+rVV10, and by up to 2 eV, with a change of sign. It moved 78 plain overlayers' shifts by a mean 4%, and seven of those by 0.05 to 0.5 eV.", "lowest_structure_in_r²SCAN+rVV10": "Back bonds broken in the cell: 4. Added atoms that lie beneath a neighbour: 1. Atoms other than H, N, O, S and halogens that lie over 1.2 Å from the starting places that they best match: 1 In (up to 3.4 Å; 1 lifted by over 1.5 Å, and at most 1.6) and 1 P (up to 3.1 Å). New bonds among the surface's own atoms: 2 P–P and 1 In–P.", "reaction_energies_eV (negative is downhill)": [{"reaction": "1/2 F₂(g) → F(surface)", "mean_from_the_starting_surface": {"r²SCAN+rVV10": -3.48, "RPBE": -3.11, "rev-vdW-DF2": -3.29, "HSE06": -3.31}, "methods_on_its_sign": "they agree", "mean_from_2_to_4_in_the_cell": {"r²SCAN+rVV10": -3.77, "RPBE": -3.33, "rev-vdW-DF2": -3.5, "HSE06": -3.6}}, {"reaction": "F(g) → F(surface)", "mean_from_the_starting_surface": {"r²SCAN+rVV10": -4.34, "RPBE": -4.09, "rev-vdW-DF2": -4.47, "HSE06": -4.08}, "methods_on_its_sign": "they agree"}, {"reaction": "HF(g) → F(surface) + 1/2 H₂(g)", "mean_from_the_starting_surface": {"r²SCAN+rVV10": -0.67, "RPBE": -0.41, "rev-vdW-DF2": -0.58, "HSE06": -0.4}, "methods_on_its_sign": "they agree"}], "taking_off_an_atom": {"about": "The energy to take one atom of the surface into the gas, alone or with ligands from within 5 Å. PET-MAD-S ranked up to 12 unlike atoms that have enough within that reach, mostly with only their own and the nearest others, and DFT relaxed what the easiest of those left behind. That had no further search, so each value is an upper bound on its reaction's energy in this cell. A lone atom was taken from a modified site. Bonds and moves are net changes, since a like atom can drop into the hole. Only these products were tried.", "from_this_surface": [{"leaves_as": "InF(g)", "its_unpaired_electrons_in_r²SCAN+rVV10": 0, "energy_eV": {"r²SCAN+rVV10": 2.85, "RPBE": 1.62, "rev-vdW-DF2": 2.15, "HSE06": 2.5}, "methods_on_the_sign": "they agree", "bonds_cut": {"In–P": 2, "In–F": 1}, "its_ligands": "It had 1 of its 1 ligand already.", "atoms_tried": 10, "largest_move_of_the_rest_Å": 0.68}, {"leaves_as": "InF₃(g)", "its_unpaired_electrons_in_r²SCAN+rVV10": 0, "energy_eV": {"r²SCAN+rVV10": 6.01, "RPBE": 4.31, "rev-vdW-DF2": 5.23, "HSE06": 5.42}, "methods_on_the_sign": "they agree", "bonds_cut": {"In–P": 2, "In–F": 3}, "net_bonds_gained_by_the_rest": {"In–P": 1}, "its_ligands": "It had 2 of its 3 ligands, and took 1 from other atoms.", "atoms_tried": 1, "largest_move_of_the_rest_Å": 1.5, "with_the_rest_in_its_lowest_known_form": {"about": "Another calculation reached a lower structure of the remaining atoms, by taking InF off the surface with added F (2 in the cell), in another structure of that surface. Getting there from this one may take several hops, which weren't calculated.", "energy_eV": {"r²SCAN+rVV10": 4.93, "RPBE": 3.47, "rev-vdW-DF2": 4.2, "HSE06": 4.3}}}, {"leaves_as": "PF₃(g)", "its_unpaired_electrons_in_r²SCAN+rVV10": 0, "energy_eV": {"r²SCAN+rVV10": 1.53, "RPBE": 0.72, "rev-vdW-DF2": 1.1, "HSE06": 0.95}, "methods_on_the_sign": "they agree", "bonds_cut": {"P–P": 2, "In–P": 1, "In–F": 5}, "net_bonds_gained_by_the_rest": {"In–In": 1, "In–P": 1, "In–F": 1}, "its_ligands": "It had none of its 3 ligands, and took 3 from other atoms.", "atoms_tried": 3, "largest_move_of_the_rest_Å": 2.99}], "from_the_starting_surface": [{"leaves_as": "In(g)", "its_unpaired_electrons_in_r²SCAN+rVV10": 1, "energy_eV": {"r²SCAN+rVV10": 5.54, "RPBE": 4.17, "rev-vdW-DF2": 4.62, "HSE06": 5.3}, "methods_on_the_sign": "they agree", "bonds_cut": {"In–P": 3}, "net_bonds_gained_by_the_rest": {"P–P": 2, "In–P": -2}, "atoms_tried": 2, "largest_move_of_the_rest_Å": 1.55, "with_the_rest_in_its_lowest_known_form": {"about": "Another calculation reached a lower structure of the remaining atoms, by taking InO off the surface with added O (1 in the cell). Getting there from this one may take several hops, which weren't calculated.", "energy_eV": {"r²SCAN+rVV10": 5.02, "RPBE": 3.9, "rev-vdW-DF2": 4.41, "HSE06": 4.75}}}]}, "the_modified_layer": {"about": "All in r²SCAN+rVV10, as means over each group. For the surface's own atoms, two numbers are the values before and after the modification. Bonds are judged by distance. A back bond joins two of the starting surface's atoms, other than H and terminal groups, and counts as broken once it's 25% longer or another atom has gone into it. ICOHP (more negative for a stronger covalent bond, and not a bond energy) and the bond order ICOBI come from our DFT code's own, still provisional projection, and compare only between bonds of the same elements. Bader's charges are left out where their basins are in doubt. Löwdin's depend on the projection, and show only trends.", "added_atoms": [{"atoms": "2 F, bonded to 1 In", "height_over_those_Å": 1.64, "Bader_charge_e": -0.73, "Löwdin_charge_e": -0.55, "F–In": {"length_Å": 1.953, "ICOHP_eV": -5.41, "ICOBI": 0.62}}, {"atoms": "1 F, bonded to 2 In, with at least one of those over 0.6 Å above it", "height_over_those_Å": 0.43, "Bader_charge_e": -0.79, "Löwdin_charge_e": -0.51, "F–In": {"length_Å": 2.143, "range_Å": [2.11, 2.18], "ICOHP_eV": -3.37, "ICOBI": 0.35}}, {"atoms": "1 F, bonded to 2 In", "height_over_those_Å": 0.7, "Bader_charge_e": -0.77, "Löwdin_charge_e": -0.51, "F–In": {"length_Å": 2.138, "ICOHP_eV": -3.31, "ICOBI": 0.35}}], "lowest_and_highest_added_atom_over_the_starting_top_Å": [-0.98, 2.88], "mean_distance_to_the_nearest_like_added_atom_Å": {"F": 3.11}, "the_surface's_atoms": [{"atoms": "2 In, bonded to 1 F of the added atoms", "rise_Å": 0.0, "Bader_charge_e": [0.9, 1.15], "change_of_Löwdin_charge_e": 0.22, "back_bonds_an_atom": {"before": 3.5, "kept": 3.0, "broken": 0.5}, "kept_back_bonds": {"to": "P", "length_Å": [2.538, 2.535], "ICOHP_eV": [-4.62, -4.62], "ICOBI": [0.831, 0.81]}}, {"atoms": "1 In, bonded to 2 F of the added atoms", "rise_Å": 0.28, "Bader_charge_e": [0.87, 1.42], "change_of_Löwdin_charge_e": 0.48, "back_bonds_an_atom": {"before": 3.0, "kept": 2.0, "broken": 1.0}, "kept_back_bonds": {"to": "P", "length_Å": [2.514, 2.524], "ICOHP_eV": [-4.81, -4.69], "ICOBI": [0.883, 0.814]}}, {"atoms": "1 lifted In, bonded to 2 F of the added atoms", "rise_Å": 1.64, "Bader_charge_e": [0.87, 1.47], "change_of_Löwdin_charge_e": 0.54, "back_bonds_an_atom": {"before": 3.0, "kept": 1.0, "broken": 2.0, "new": {"P": 1.0}}, "kept_back_bonds": {"to": "P", "length_Å": [2.509, 2.578], "ICOHP_eV": [-5.07, -4.36], "ICOBI": [0.967, 0.809]}}], "broken_back_bonds_in_the_cell": 4}, "levels_eV": {"about": "The edges are the highest filled and lowest empty levels on the mesh, from the vacuum over the top face. The whole slab's are often states of its untreated back, so the upper half's take only levels with a third or more of their weight above about the starting slab's middle, and can jump by 1 eV or more as a level crosses that share. They are a thin slab's, which may be surface states, and aren't the bulk's ionisation energy or electron affinity.", "edges": {"r²SCAN+rVV10": {"before": {"whole_slab": [-5.41, -4.01], "upper_half": [-5.41, -4.01]}, "after": {"whole_slab": [-6.36, -4.98], "upper_half": [-6.36, -4.98]}}, "HSE06": {"before": {"whole_slab": [-5.6, -3.83], "upper_half": [-5.6, -3.83]}, "after": {"whole_slab": [-6.61, -4.85], "upper_half": [-6.61, -4.85]}}}, "rise_of_the_vacuum_level_over_the_held_atoms'_potential": {"r²SCAN+rVV10": 1.05, "RPBE": 1.03, "rev-vdW-DF2": 1.04, "HSE06": 1.11}}, "other_structures": {"others_that_r²SCAN+rVV10_relaxed_to_within_0.01_to_0.2_eV_a_cell": 1, "some_with_other_sites_or_bonds (which needn't be the next lowest)": [{"r²SCAN+rVV10_energy_above_this_one_eV_a_cell": 0.12, "added_atoms": "2 F bonded to 1 P; 2 F bonded to 2 In. Broken bonds of the surface's own: 4. New ones: 2."}, {"r²SCAN+rVV10_energy_above_this_one_eV_a_cell": 0.21, "added_atoms": "2 F bonded to 1 P; 1 F bonded to 2 In; 1 F bonded to 2 In, with at least one of those over 0.6 Å above it. Broken bonds of the surface's own: 1."}, {"r²SCAN+rVV10_energy_above_this_one_eV_a_cell": 1.43, "added_atoms": "2 F bonded to 1 In; 2 F bonded to 1 P. Broken bonds of the surface's own: 0."}]}, "structure": {"about": "Relaxed in r²SCAN+rVV10, in Cartesian Å, and without its 36 deepest atoms.", "cell": [[12.486, 0.0, 0.0], [0.0, 11.772, 0.0], [0.0, 0.0, 28.0]], "added": ["F 1.36 9.38 13.66", "F 9.26 11.10 11.79", "F 3.63 10.43 11.77", "F 9.71 1.64 9.79"], "others": ["In 1.62 9.74 11.77", "P 6.19 1.65 10.87", "P 10.40 7.63 10.84", "P 6.26 7.64 10.80", "P 1.90 1.28 10.60", "P 2.04 7.47 10.53", "P 0.31 11.52 10.45", "In 8.18 0.22 10.41", "In 4.18 0.20 10.37", "In 8.33 6.38 10.15", "In 4.28 6.31 10.13", "In 12.33 6.28 10.10", "In 6.17 2.85 8.64", "In 10.47 8.93 8.61", "In 1.99 2.78 8.57", "P 4.07 4.35 8.55", "P 0.15 10.36 8.52", "P 12.43 4.34 8.51", "In 6.29 8.84 8.50", "P 8.20 4.47 8.50", "P 8.36 10.34 8.47", "P 4.22 10.29 8.43", "In 10.25 3.04 8.31", "In 2.16 8.81 8.31"]}, "run_times": ["r²SCAN+rVV10 relaxation of the starting surface in our DFT code, with other functionals' single points (60 atoms): 1,436 s on 16 vCPUs (AMD EPYC 9755).", "r²SCAN+rVV10 relaxations of a gas in our DFT code, with other functionals' single points, 8 runs (1 to 4 atoms): 29 to 1,851 s each on 8 vCPUs (AMD EPYC, Intel Xeon).", "relaxations with the treatment undone, on the learned potential PET-MAD-S (1.6): 33 s on 16 vCPUs (Intel Xeon 6975P-C).", "r²SCAN+rVV10 relaxations of the surfaces that products leave behind, in our DFT code, with other functionals' single points (59 atoms): 3,367 s on 16 vCPUs (AMD EPYC).", "HSE06 single points in our DFT code, from r²SCAN+rVV10's states (59 atoms): 3,872 s on 32 vCPUs (AMD EPYC 9755).", "basin hopping on the learned potentials PET-MAD-XS and PET-MAD-S (1.6), 2 runs (64 atoms): 816 to 980 s each on 16 vCPUs (AMD EPYC).", "random changes to structures, with no calculation, 2 runs: 4 s each on 4 vCPUs (AMD EPYC).", "relaxations with a learned potential, and not DFT, 6 runs (64 atoms): 1 to 20 s each on one shared H100.", "r²SCAN+rVV10 relaxations of a coverage's candidates in our DFT code, with other functionals' single points, 2 runs (64 atoms): 666 to 3,489 s each on 16 vCPUs (AMD EPYC).", "r²SCAN+rVV10 relaxations of the surfaces that products leave behind, in our DFT code, with other functionals' single points (60 atoms): 2,221 s on 32 vCPUs (AMD EPYC).", "HSE06 single points in our DFT code, from r²SCAN+rVV10's states (60 atoms): 123 s on one H100.", "a look for atoms to remove, on the learned potential PET-MAD-S (1.6): 43 s on 32 vCPUs (AMD EPYC 9755)."]}